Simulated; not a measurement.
{"formula": "YAgSb2", "space_group": "P4/nmm", "property": "Seebeck coefficient against doping and temperature", "of": {"carriers": "holes"}, "method": {"name": "Boltzmann equation at a constant relaxation time, on r²SCAN's bands with spin–orbit coupling", "program": "The DFT code and BoltzTraP2 26.3.1", "known_error": "In our tests on six undoped semimetals at 300 K, it had the wrong sign in four, and missed the measured coefficients by 9 to 177 μV/K. In later tests with the DFT code on ScAs and WSi₂, whose bands overlap by over 1 eV, it had the right signs, and missed their small coefficients by up to 7 μV/K. Our only test on a doped crystal whose bands overlap by over 0.1 eV in r²SCAN was Cu₃SbSe₄, which is really a semiconductor, and there it missed measured coefficients by up to 340 μV/K."}, "notes": ["Each mass is that of one parabolic band with as many holes and the same conductivity or Seebeck coefficient. Those are of the holes alone, and count the undoped crystal's own among them.", "The values without an axis are for grains of all orientations side by side.", "While one sign of carrier conducts, the coefficient depends on how the relaxation time changes with energy, and not on its length. The second set of values has scattering in proportion to the density of states, which in doped crystals missed measurements by more, nearly always falling short, and sometimes had the wrong sign. Among undoped semimetals it had the measured sign in CoSi, NbP, NbAs, TaAs and ScAs, but on r²SCAN's bands not in Fe₂VAl.", "Doping only moves the Fermi level in the static crystal's bands, which is crude at 10²¹ per cm³. Phonon drag and polarons are left out, and whether the crystal can be so doped or so heated isn't calculated."], "caution": "Some of these results are doubtful; see the notes after them.", "structure": {"origin_choice": 2, "cell": {"a": 4.289, "c": 10.705}, "sites": [["Y", "2c", 0.25, 0.25, 0.2675], ["Ag", "2a", 0.75, 0.25, 0], ["Sb", "2b", 0.75, 0.25, 0.5], ["Sb", "2c", 0.25, 0.25, 0.8197]], "relaxed_in": "r²SCAN", "starting_structure": "a calculated one from the Materials Project"}, "values": {"seebeck_coefficient_microvolt_per_K": null}, "ground_state": {"method": "r²SCAN", "program": "dft", "energy_above_hull_meV_per_atom": 0, "magnetic_order": "none"}, "notes_on_the_results": {"notes": ["The interpolation misses further points by about 14 meV, which is more than our check allows. So the figures are only a guide, and aren't counted as this crystal's values.", "The undoped crystal's own electrons and holes change the coefficient by 10 μV/K or more up to 10²¹ per cm³ at 300 K, up to 10²¹ at 600 K and up to 10²¹ at 900 K, and the second set's often at heavier doping and lower temperature too. Those values, of which some even have their sign reversed, hang on the overlap, and on giving electrons and holes the same relaxation time. r²SCAN can close a real gap.", "The bands have an overlap of 1.00 eV, against an overlap of 0.81 eV without spin–orbit coupling. A narrow gap or an overlap can change much with the method, and these results with it.", "Within 0.3 eV of their top, the valence bands have maxima at Z (one valley) and at a point near k = (0, 0, 0.36) (2 valleys). Here k is in the reciprocal axes of the conventional cell. Valleys with a barrier of under 15 meV between them count as one.", "BoltzTraP2 interpolated the bands from 649 k-points that symmetry leaves distinct, and misses further points in and around the overlap by about 14 meV.", "If the real crystal has a gap, even HSE06 may leave it too narrow or closed, since the structure was relaxed without one, which can move the bonds that set it.", "The undoped values hang on the overlap, and the coefficient above all on the assumption that electrons and holes have the same relaxation time.", "No doping that was calculated gives the coefficient the carriers' own sign, so they have no power factor."]}, "run_times": {"this_property": ["r²SCAN+SOC single point with band energies, 4 runs (8 atoms, 256 k-points): from 22 s (bands at 30 k-points) to 63 s (bands at 262 k-points) on 16 vCPUs (AMD EPYC), summing to 3.1 min.", "BoltzTraP2, band interpolation and Boltzmann transport (8 atoms, 10 bands, 649 irreducible k-points): 20 s on 4 vCPUs (AMD EPYC).", "BoltzTraP2, band interpolation and search for valleys (8 atoms, 10 bands, 649 irreducible k-points): 16 s on 4 vCPUs (AMD EPYC).", "Together these used 51 vCPU-minutes."]}}